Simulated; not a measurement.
{"formula": "Tm2CdS4", "space_group": "Fd-3m", "property": "relaxed structure and ground state", "method": {"name": "rev-vdW-DF2", "program": "VASP 6.6.1", "in_general": "The crystal is relaxed with density functional theory in VASP, a plane-wave PAW code, using rev-vdW-DF2, a nonlocal van der Waals functional, with spin. DFT starts from a learned potential's guess (PET-MAD or PET-OMat) where that lies near the starting structure, and from the starting structure too where the guess goes far. A few collinear magnetic orders are tried wherever a moment survives, and the relaxation keeps the starting symmetry unless such an order lowers it. All this is at 0 K, for perfectly ordered crystals, without zero-point energy, spin–orbit coupling or a Hubbard U. VASP gives the energies, forces and stresses, and our own optimiser moves the atoms and the cell, with the stress corrected for the finite cutoff.", "caveats": ["Tm's empty 4f level may really lie below the conduction band, and narrow the gap.", "Holding 4f in the core can leave false steps in formation energy against La and Lu, which keep it in the valence. We haven't measured them in rev-vdW-DF2. A frozen 4f shell overstates the lanthanides' contraction. In our r²SCAN tests against measured cells, insulators' volumes were typically 2% too large with Pr or Nd and 1 to 2% too small with Dy to Tm, against 0.5% too large with Y, La or Lu.", "Our PAW files hold the 4f electrons of Tm in the core, as those of a trivalent ion, so its 4f moments and levels are left out unless a method treats that shell by name."]}, "notes": ["Tm is calculated as trivalent, with its 4f electrons held in the core, so their moment and levels are left out."], "values": {"volume_Å3_per_atom": 24.42, "density_g_per_cm3": 5.62, "formation_energy_eV_per_atom": -1.753, "band_gap_eV": 1.09, "least_direct_gap_eV": 1.09, "magnetic_order_without_4f_moments": "none"}, "structure": {"origin_choice": 2, "cell": {"a": 11.1}, "sites": [["Tm", "16c", 0, 0, 0], ["Cd", "8b", 0.375, 0.375, 0.375], ["S", "32e", 0.2422, 0.2422, 0.2422]], "relaxed_in": "rev-vdW-DF2", "starting_structure": "a calculated one from the Materials Project", "before_relaxation": {"space_group": "Fd-3m", "origin_choice": 2, "cell": {"a": 11.115}, "sites": [["Tm", "16c", 0, 0, 0], ["Cd", "8b", 0.375, 0.375, 0.375], ["S", "32e", 0.242, 0.242, 0.242]]}}, "notes_on_the_results": {"notes": ["Relaxed Tm₂CdS₄: space group Fd-3m, 14 atoms in the primitive cell, 24.42 Å³ per atom, 5.62 g/cm³", "Neighbours: Tm has 6 S at 2.69 Å [TmS₆ octahedron, angles 86 to 94°]. Cd has 4 S at 2.55 Å [CdS₄ tetrahedron]. S has 1 Cd at 2.55 Å and 3 Tm at 2.69 Å. The shortest Tm–Tm distance is 3.92 Å.", "Formation energy: −1.753 eV per atom, from hcp Tm (space group P6_3/mmc), hcp Cd (space group P6_3/mmc) and orthorhombic S₈ (space group Fddd).", "Holding 4f in the core can leave false steps in formation energy against La and Lu, which keep it in the valence. We haven't measured them in rev-vdW-DF2. A frozen 4f shell overstates the lanthanides' contraction. In our r²SCAN tests against measured cells, insulators' volumes were typically 2% too large with Pr or Nd and 1 to 2% too small with Dy to Tm, against 0.5% too large with Y, La or Lu. Tm's empty 4f level may really lie below the conduction band, and narrow the gap.", "Magnetism: no moments survive from a start with parallel spins. Tm's 4f moment is left out, since its 4f electrons are held in the core.", "Band gap (rev-vdW-DF2): 1.09 eV, direct, at Γ."]}, "run_times": {"this_calculation": ["The learned potential PET-OMat, first guess at the structure, which DFT may not use (14 atoms): 7 s on 4 vCPUs (AMD EPYC).", "VASP, rev-vdW-DF2 single point, 2 runs (14 atoms): 68 s (16 k-points, spin-polarised, light settings) and 72 s (4×4×4 k-mesh) on 16 vCPUs (AMD EPYC).", "The learned potential PET-OMat, finite-difference Hessian to precondition DFT's relaxation (14 atoms): 12 s on 4 vCPUs (AMD EPYC).", "VASP, rev-vdW-DF2 relaxation (14 atoms, 16 k-points, 3 steps): 2.1 min on 16 vCPUs (AMD EPYC).", "VASP, rev-vdW-DF2 single point with band energies (14 atoms, 3×3×3 k-mesh, bands at 22 k-points): 1.7 min on 16 vCPUs (Intel Xeon).", "Together these used 1.7 vCPU-hours."]}}